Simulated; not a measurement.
{"formula": "Ag2MgGeSe4", "space_group": "I-4", "property": "piezoelectric response", "method": {"name": "r²SCAN+rVV10, from the Berry phases and stresses of strained cells, the Born charges and the vibrations at Γ, at 0 K, with the response to a field in r²SCAN", "program": "dft", "known_error": "In our tests of r²SCAN on three crystals like wurtzite, d₃₃ was 2 to 20% from the measured one, and a soft crystal's coefficients, or those whose electrons' and atoms' parts largely cancel, can be much further off."}, "notes": ["The coefficients are the independent ones of one domain, in Voigt's notation, with x along a and y in the plane of a and b. e is for a held strain, and d for a free crystal.", "The remaining notes are on the crystal's structure and ground state.", "r²SCAN+rVV10 puts Cu's and Ag's filled d levels too high, so such a compound's gap is typically 0.6 to 1.1 eV too narrow, and can close."], "caution": "Some of these results are doubtful; see the notes after them.", "values": {"largest_longitudinal_e_C_per_m2": 0.39, "largest_longitudinal_d_pC_per_N": null, "largest_shear_d_pC_per_N": null, "size_of_hydrostatic_d_pC_per_N": 0.0, "largest_longitudinal_g_mV_m_per_N": null, "largest_thickness_coupling_k2_percent": null, "largest_shear_thickness_coupling_k2_percent": null, "largest_clamped_film_e31f_C_per_m2": null, "largest_harvesting_figure_GPa": null, "e_C_per_m2": {"e14": 0.43, "e15": -0.06, "e31": -0.03, "e36": 0.12}, "d_pC_per_N": null, "elastic_constants_GPa": {"C11": 67.0, "C12": 49.4, "C13": 49.1, "C33": 62.4, "C44": 12.9, "C66": 20.6, "C16": 0.0}}, "structure": {"cell": {"a": 6.003, "c": 11.291}, "sites": [["Ag", "2a", 0, 0, 0], ["Ag", "2c", 0, 0.5, 0.25], ["Mg", "2b", 0, 0, 0.5], ["Ge", "2d", 0, 0.5, 0.75], ["Se", "8g", 0.2251, 0.2666, 0.63]], "relaxed_in": "r²SCAN+rVV10", "starting_structure": "a calculated one from the Alexandria database"}, "ground_state": {"method": "r²SCAN+rVV10", "program": "dft", "energy_above_hull_meV_per_atom": 29, "magnetic_order": "none"}, "notes_on_the_results": {"notes": ["Strain coefficients, for a free crystal, as calculated but too unsure to count: d₁₄ = 33.6, d₁₅ = −4.7, d₃₁ = −1.7 and d₃₆ = 5.8 pC/N.", "The longitudinal e is largest in size along (x, y, z) = (0.53, 0.62, 0.58), at +0.39 C/m². Of that, −0.59 comes from the electrons with the atoms held, and +0.98 from the atoms' shifts.", "The coupling k² of a plate's longitudinal thickness vibration is too unsure to count as a result, since a strain or a vibration is so soft that a small error in its stiffness would change it by more than a quarter. A shear thickness vibration's k² is too unsure to count as a result, since a small error in the forces would change it by more than a quarter.", "A clamped film's transverse coefficient e₃₁,f is too unsure to count as a result, since a small error in the forces would change it by more than a quarter.", "The strain coefficients d are too unsure to count one by one, since together they would change by more than a quarter with C₁₁, C₂₂, … C₆₆ each 1 GPa stiffer and the vibrations stiffer by their likely error. Most of that change comes from the vibrations, the lowest of which is at 14 cm⁻¹. So stiffened, the largest longitudinal d would be 8.9 pC/N, a plate's largest voltage coefficient g would be 99.4 mV m/N and the largest shear coefficient would be 20.1 pC/N. The crystal isn't polar, so an equal pressure on all sides gives no polarisation.", "Those oversensitive figures came out as follows: the longitudinal k² 2.2%, the shear k² 14.4%, e₃₁,f 0.53 C/m², e₃₁,f²/ε 3.2 GPa, the largest longitudinal d 14.3 pC/N, a plate's largest g 149.0 mV m/N and the largest shear coefficient 33.9 pC/N.", "The lowest vibration at Γ, at 14 cm⁻¹, is too near zero to tell whether the crystal would distort."]}, "run_times": {"this_property": ["r²SCAN+rVV10 finite-difference Γ-point phonons with their ground state, 2 runs (8 atoms): 3.2 min (5×5×5 k-mesh) and 8.2 min (432 k-points) on 16 vCPUs.", "r²SCAN DFPT permittivity and Born charges with their ground state (8 atoms, 5×5×5 k-mesh, 8×8×8 k-mesh for the field's response in a reduced basis): 3.8 min on 16 vCPUs (AMD EPYC).", "r²SCAN+rVV10 single point with Berry-phase polarisation, 5 runs (8 atoms, 8×8×8 k-mesh): 49 s to 2.3 min each on 16 vCPUs, summing to 6.8 min.", "Together these used 5.9 vCPU-hours."]}}